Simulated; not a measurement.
{"formula": "ZrS2", "space_group": "P-3m1", "property": "point defect", "of": {"defect": "Hf on Zr's site"}, "method": {"name": "HSE06 supercell at one k-point, with the atoms held where r²SCAN+rVV10 left them after a search in PBEsol, and corrected for its size", "program": "VASP 6.6.1, with our DFT code for the band gap and the permittivities, and pydefect 0.10.1 for the correction", "known_error": "Twelve levels of V to Ni in five semiconductors, none an oxide or halide, lay 0.2 eV too near the valence band on average and up to 0.75; those tests had no 4d or 5d guest."}, "notes": ["Charges from +2 to −2 were calculated, in a supercell of 54 atoms whose images lie 11.0 Å apart. There, at one mean-value k-point, away from Γ, VASP relaxed 15 defect structures with PBEsol, and then, with r²SCAN+rVV10, the best at each charge that the defect held. A relaxation stops, often at its first step in the second functional, once it is predicted to gain under 4 meV more in the first or 8 meV in the second, and that gain is counted. One that runs out of steps may have up to 50 meV left. The size correction (after Kumagai and Oba) uses a static permittivity of 6 to 43 by axis.", "VASP then ran HSE06 on one of the defect's structures and on the perfect cell, with the atoms held. Those are the states that were stable in r²SCAN or might become so, with any other spin that lay lowest in PBEsol but that neither of the two could hold, and the hybrid hasn't tested any other charge. The valence-band top is the perfect cell's highest level, moved by r²SCAN's step from its k-point to the true top, and the gap of 1.7 eV is HSE06's by our DFT code.", "Where Hf has a partly filled d or f shell, its levels are less sure, since its structures and spins come from semilocal functionals, and a hybrid too can misplace such a shell.", "An electron that might trap itself beside it wasn't sought. Only the nearest neighbours are listed, so longer bonds may be left out.", "Spin–orbit coupling is left out, though it is strong in the 5d shell of Hf, so any level or spin that involves that shell is less sure.", "The remaining notes are on the crystal's structure and ground state.", "A crystal with this formula and space group has been made, but this one began from another, predicted structure, and needn't have the same arrangement of atoms.", "The gap in r²SCAN+rVV10 is typically 20 to 30% too narrow, by our tests."], "structure": {"cell": {"a": 3.674, "c": 5.862}, "sites": [["Zr", "1a", 0, 0, 0], ["S", "2d", "1/3", "2/3", 0.2461]], "relaxed_in": "r²SCAN+rVV10", "starting_structure": "a guess, made by putting other elements into another crystal's structure, and relaxing or resizing it with learned potentials"}, "values": {"host_band_gap_eV": 1.68, "stable_charges": [0], "transition_levels": []}, "ground_state": {"method": "r²SCAN+rVV10", "program": "our DFT code", "energy_above_hull_meV_per_atom": 0, "magnetic_order": "none"}, "notes_on_the_results": {"notes": ["The defect is neutral at every Fermi level, with no level found in the gap. No positive state was found to be stable in the gap. No negative state was found to be stable in the gap.", "Counting from the valence-band top, the study from r²SCAN+rVV10's energies, in the same gap, has no level in the gap.", "At a charge of 0, it has 6 S at 2.54 Å, where Zr had 6 S at 2.57 Å.", "The remaining notes are on the crystal's structure and ground state.", "The crystal's relaxation began in space group P-3m1 with 9 atoms in the primitive cell, and ended within 0.03 Å of a smaller cell in that group."]}, "run_times": {"this_property": ["Our DFT code, r²SCAN single point, 2 runs (3 atoms): 3 s (144 k-points) and 4 s (700 k-points) on 4 vCPUs (AMD EPYC).", "Our DFT code, r²SCAN single point with band energies, 2 runs (3 atoms, 144 k-points): 4 s (bands at 41 k-points) and 6 s (bands at 127 k-points) on 4 vCPUs (AMD EPYC).", "Our DFT code, HSE06 single point with band energies (3 atoms, 288 k-points, bands at 3 k-points): 15 s on 16 vCPUs (Intel Xeon).", "Our DFT code, r²SCAN single point with band energies (3 atoms, 288 k-points, bands at 4 k-points): 4 s on 4 vCPUs (Intel Xeon).", "Our DFT code, r²SCAN DFPT Γ-point phonons, permittivity and Born charges with their ground state (3 atoms, 288 k-points, further k-points of its own for the field's response): 17 s on 4 vCPUs (Intel Xeon).", "pydefect, finite-size charge corrections, 15 runs: 2 to 4 s each on 4 vCPUs (Intel Xeon), summing to 41 s.", "Its runs, timed or not, include those on the perfect crystal, and the semilocal search for the defect's structures."]}}